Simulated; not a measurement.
{"property": "formation energy and charge levels of a defect in a 2D semiconductor or insulator", "host": "monolayer ZrSe₂ (1T)", "formula": "ZrSe2", "defect": "Pd on a site of Zr", "symbol": "Pd_Zr", "series": ["Atoms on a site of Zr, in monolayer ZrSe₂, with what is put in changing", "Monolayers with Pd on the site of a cation, with the host changing"], "method": "Plane-wave PAW DFT in our DFT code, on a free-standing monolayer that repeats only in its plane, with no symmetry and no vibrations. r²SCAN+rVV10 made 75 rough relaxations in a cell of 36 sites at one k-point, from different sites, remade bonds, random moves and net spins, and from the lowest neutral shapes among 120 relaxations in a learned potential. The search had no starts from the learned potential PET-MAD. In 3,051 other cases its starts gave a neutral form over 0.1 eV (4% of a typical gap) below the other first starts' in 1.0%, and such a form of another defect in 2.4%. That test covered only neutral states. r²SCAN+rVV10 relaxed the lowest few at each charge in the main cell of 108 sites at Γ, and HSE06, which has no dispersion here, relaxed the lowest few of those, and each charge's shape at the next. r²SCAN+rVV10 also tried HSE06's lowest. rev-vdW-DF2 relaxed only r²SCAN+rVV10's lowest, or failing that HSE06's. Each of these three functionals has its own lattice, which is held. Forces were brought under 0.025 eV/Å. The charges from −2 to +2 were tried. The screened hybrid is a single point on HSE06's structure. It is r²SCAN with a share of exact exchange that follows the sheet's calculated screening, from 7% at short range to 100% at long range. Spin–orbit coupling is only in the values that name it, which are single points with any moment along the normal. Each listed charge's lowest state in the main cell was tested by our DFT code's search for lower electronic states. A charged cell is corrected to a lone defect by our own form of the dielectric-slab correction (after Komsa and others, Phys. Rev. X 4, 031044), with r²SCAN+rVV10's static polarisabilities and the far atoms' potentials.", "lab_check_and_known_error": "This kind missed its lab check for levels, sites and ionisation energies, and passed it for the type of doping. The levels were measured by tunnelling in Mo and W dichalcogenides on substrates, while these sheets are free, and are themselves uncertain by 0.1 to 0.35 eV. With spin–orbit shifts added, HSE06's one-electron levels missed 21 measured depths by 0.30 eV on average (14% of the gap, against a mark of 10%), mostly by being shallower, and ordered 87% of clearly different pairs rightly. Its charge transition levels missed 12 by 0.29 eV (15%), the screened hybrid's by 0.27 (14%), and both ordered only 55% rightly. HSE06 had the measured type of doping in 24 of 26 cases, and the site, shape or spin in 10 of 14, some of them measured on thicker crystals, and two hosts' ionisation energies missed by 3% on average. Before doubtful measurements were set aside those were 25 of 29, 10 of 15 and, for three hosts, 6%. No formation energy was checked against a measurement. In r²SCAN+rVV10, and mostly in Mo and W dichalcogenides, a cell about twice as large moved formation energies and levels by 0.02 eV on average (under 1% of the mean energy or gap), though a shallow carrier's can move by 0.2. In that functional VASP repeated 49 formation energies to 0.02 eV on average (0.7% of their mean size), and 99 levels to under 0.01 eV (0.3% of the gap). In 59 cases from across this kind, a search with three times the starts found an HSE06 state that was over 0.1 eV lower (4% of a typical gap) at 10 of 195 charges, by up to 0.85 eV, though at none in a Mo or W dichalcogenide.", "definitions": "A defect counts as named while its guests stay near their sites and no other atom leaves its own by most of a bond. Other defects of the same atoms, such as swaps, weren't searched in full. Charge transition levels are thermodynamic, between the lowest shapes and spins found at each charge, and include the weakly screened energy of charging a sheet in vacuum. Of the band gaps, only the screened hybrid's and G₀W₀'s have that energy too, so a level just beyond another method's edge (a negative depth) can be inside a free sheet's gap. The screened hybrid's depths can be a few tenths of an eV too large, as its gap is mostly wider than G₀W₀'s and lacks spin–orbit coupling. A substrate or a dielectric would narrow the gap, and make donors and acceptors shallower. A carrier spreads over the cell if its mean weight on the outer half of the atoms is over 60% of that on all. A charge that is only such a carrier isn't counted, and a method that doesn't hold a charge has no value for its levels. A defect that is positive at mid-gap acts as a donor, and one that is negative as an acceptor, while a neutral one may still be a deep trap. There two charges are given where a level lies within 0.1 eV, and a neutral defect's spread carrier counts as given up. The screening length is 2π times the in-plane polarisability. One-electron levels are Kohn–Sham eigenvalues above that method's valence band, aligned by the far atoms with no charge correction. They're among the ten bands on either side of the last filled one, less those that spread over the cell. Without spin or spin–orbit coupling each holds two electrons. HSE06's solid reservoirs have r²SCAN+rVV10's cells, which are scaled to its own minimum unless they hold layers, chains or molecules. In a limit that is rich in one of the host's elements, the monolayer sets the other's, and no further compound is considered. A method in which the monolayer is unstable against its elements has no such limits. Heights count from the bent sheet, and nearest atoms are in Å from the defect's middle, with z along the normal. Moments are Hirshfeld's. A small v is a vacancy.", "notes": ["HSE06 suits metals poorly, so its formation energies that rest on metallic Pd are less sure, though the levels don't rest on that. In HSE06, r²SCAN+rVV10 and rev-vdW-DF2 that metal has a cohesion of about 3.0, 4.4 and 4.0 eV an atom.", "Pd_Zr(-2) has its Pd 0.31 Å from the site in r²SCAN+rVV10, from which rev-vdW-DF2 starts, against HSE06's 0.03.", "In HSE06 the level to the charge +1 lies well inside the valence band, and isn't listed.", "In HSE06 the charge -2 is stable over less than 0.15 eV, which is within the method's error."], "host_values": {"lattice_constants_Å": {"HSE06": [3.792], "r²SCAN+rVV10": [3.793], "rev-vdW-DF2": [3.777]}, "bonds_in_HSE06_Å": {"Zr–Se": [2.69]}, "band_gap_eV": {"HSE06": 1.21, "screened hybrid": 1.82, "r²SCAN+rVV10": 0.84, "rev-vdW-DF2": 0.46, "r²SCAN+rVV10 with spin–orbit coupling": 0.69, "G₀W₀ from r²SCAN, on HSE06's structure": 1.74}, "valence_band_from_the_vacuum_eV": {"HSE06": -6.18, "screened hybrid": -6.5, "r²SCAN+rVV10": -5.99, "rev-vdW-DF2": -5.76, "r²SCAN+rVV10 with spin–orbit coupling": -5.83}, "static_screening_length_in_r²SCAN+rVV10_Å": 169.1, "carriers_trapped_by_the_perfect_sheet": {"about": "In the same cells and methods, the sheet with no defect was searched for a pair of holes or of electrons that traps itself, from joined atoms and broken bonds, and in HSE06 for a single carrier, from a few distortions. A positive depth means that they are lower trapped than in the band, and a negative one that the state is metastable. No barrier to trapping was calculated, and none of this was checked against a measurement.", "states": [{"carriers": "two holes", "structure_in_HSE06": "Of the host's atoms, these have drawn together: Se–Se from 3.79 to 2.39 Å. Of the host's atoms, these have drawn apart: Se–Zr from 2.69 to 3.69 Å (×2). The sheet bends by 0.3 Å across the cell.", "transition": "(+2/0)", "above_the_valence_band_eV": {"HSE06": -0.48, "screened hybrid": -0.25, "r²SCAN+rVV10": -0.73}}]}, "formation_energy_eV_per_formula_unit": {"HSE06": -4.71, "r²SCAN+rVV10": -4.49, "rev-vdW-DF2": -3.9}}, "formation_energy_when_neutral_eV": {"from fcc Pd and hcp Zr": {"HSE06": 4.39, "r²SCAN+rVV10": 4.55, "rev-vdW-DF2": 4.0}, "on the two limits": "They are lower bounds, since a guest's own compounds with the host's elements may form first, which can raise them by several eV.", "Zr-rich, with Pd from fcc Pd": {"HSE06": 4.39, "r²SCAN+rVV10": 4.55, "rev-vdW-DF2": 4.0}, "Se-rich, with Pd from fcc Pd": {"HSE06": -0.31, "r²SCAN+rVV10": 0.07, "rev-vdW-DF2": 0.11}}, "charge_with_the_Fermi_level_at_mid_gap": {"HSE06": "0", "screened hybrid": "0", "r²SCAN+rVV10": "0", "rev-vdW-DF2": "0"}, "charges_stable_within_the_gap": {"HSE06": [0, -1, -2], "screened hybrid": [0, -1, -2]}, "charge_transition_levels": [{"transition": "(+2/0)", "caution": "Some of these results are doubtful; see the notes after them.", "from_the_vacuum_eV": {"HSE06": -6.54, "screened hybrid": -6.63, "r²SCAN+rVV10": -6.61, "rev-vdW-DF2": -6.46, "r²SCAN+rVV10 with spin–orbit coupling": -6.6}, "above_the_valence_band_eV": {"HSE06": -0.36, "screened hybrid": -0.14, "r²SCAN+rVV10": -0.62, "rev-vdW-DF2": -0.69, "r²SCAN+rVV10 with spin–orbit coupling": -0.77}, "below_the_conduction_band_eV": {"HSE06": 1.57, "screened hybrid": 1.96, "r²SCAN+rVV10": 1.46, "rev-vdW-DF2": 1.15, "r²SCAN+rVV10 with spin–orbit coupling": 1.46}, "notes_on_the_results": {"caution": ["In HSE06 and the screened hybrid the perfect sheet's own level for trapped holes is deeper than this one or within 0.2 eV of it, so in this step the defect holds them little better, if at all. At the charge +2 the carrier is lower when spread over the cell in r²SCAN+rVV10, where a higher state that holds it is counted."]}}, {"transition": "(0/-1)", "from_the_vacuum_eV": {"HSE06": -5.29, "screened hybrid": -5.33, "r²SCAN+rVV10": -5.27, "rev-vdW-DF2": -5.26, "r²SCAN+rVV10 with spin–orbit coupling": -5.27}, "above_the_valence_band_eV": {"HSE06": 0.89, "screened hybrid": 1.17, "r²SCAN+rVV10": 0.72, "rev-vdW-DF2": 0.5, "r²SCAN+rVV10 with spin–orbit coupling": 0.56}, "below_the_conduction_band_eV": {"HSE06": 0.32, "screened hybrid": 0.65, "r²SCAN+rVV10": 0.12, "rev-vdW-DF2": -0.04, "r²SCAN+rVV10 with spin–orbit coupling": 0.12}}, {"transition": "(-1/-2)", "from_the_vacuum_eV": {"HSE06": -5.02, "screened hybrid": -4.98, "r²SCAN+rVV10": -4.91, "rev-vdW-DF2": -5.0, "r²SCAN+rVV10 with spin–orbit coupling": -4.91}, "above_the_valence_band_eV": {"HSE06": 1.16, "screened hybrid": 1.51, "r²SCAN+rVV10": 1.08, "rev-vdW-DF2": 0.77, "r²SCAN+rVV10 with spin–orbit coupling": 0.92}, "below_the_conduction_band_eV": {"HSE06": 0.05, "screened hybrid": 0.31, "r²SCAN+rVV10": -0.23, "rev-vdW-DF2": -0.31, "r²SCAN+rVV10 with spin–orbit coupling": -0.24}}], "agreement_of_the_methods": "HSE06, r²SCAN+rVV10 and rev-vdW-DF2 agree on the sign of the formation energy from the elements, and span 0.55 eV, or 12% of the largest. HSE06, screened hybrid, r²SCAN+rVV10 and rev-vdW-DF2 agree on its charge at mid-gap. From the vacuum, the 4 functionals' (+2/0) levels span 0.17 eV, or 14% of HSE06's gap. From the vacuum, the 4 functionals' (0/-1) levels span 0.07 eV, or 6% of HSE06's gap. From the vacuum, the 4 functionals' (-1/-2) levels span 0.11 eV, or 9% of HSE06's gap.", "states": [{"charge": 2, "method": "HSE06", "net_spin_μB": 0, "structure": "One Pd lies 0.22 Å sideways from a site of Zr, with 6 Se at 2.53 (×3), 2.55 (×2) and 2.57 Å and 2 Zr at 3.44 and 3.66 Å. Of the host's atoms, these have drawn together: Se–Se from 3.79 to 2.38 Å. Of the host's atoms, these have drawn apart: Se–Zr from 2.69 to 3.59 Å and Se–Zr from 2.69 to 3.82 Å. The sheet bends by 0.2 Å across the cell.", "Bader_charges_e": ["Pd +0.27"], "one_electron_levels_in_the_gap_eV": {"HSE06": ["1.10: empty, 49% on Se, 36% on Zr, 16% on Pd", "1.17: empty, 46% on Se, 42% on Zr, 11% on Pd"], "r²SCAN+rVV10 with spin–orbit coupling": ["0.53 (×2): empty", "0.59 (×2): empty"]}, "charge_correction_eV": 1.62, "nearest_atoms": ["Pd 0.00 0.00 -0.05", "Se 1.82 1.13 -1.42", "Se -0.43 1.98 1.47", "Se 1.84 -0.90 1.47", "Se -1.66 -1.15 1.48", "Se 0.21 -2.02 -1.58", "Se -1.61 1.08 -1.73", "Zr -3.44 -0.02 -0.15", "Zr -1.67 -3.25 -0.14", "Zr 3.90 0.12 0.01", "Zr 2.06 -3.18 0.00", "Se -2.80 2.13 1.62", "Zr -1.71 3.50 -0.50", "Zr 2.28 3.53 -0.31"], "next_states_found": [{"higher_by_eV": {"HSE06": 0.07}, "net_spin_μB": 0, "structure": "One Pd lies 0.08 Å sideways from a site of Zr, with 6 Se at 2.51 (×2), 2.53 (×3) and 2.55 Å and 2 Zr at 3.71 Å. Of the host's atoms, these have drawn together: Se–Se from 3.79 to 2.34 Å. Of the host's atoms, these have drawn apart: Se–Zr from 2.69 to 3.72 Å and Se–Zr from 2.69 to 3.73 Å. The sheet bends by 0.1 Å across the cell."}]}, {"charge": 0, "method": "HSE06", "net_spin_μB": 0, "structure": "One Pd lies on a site of Zr, with 6 Se at 2.55 Å and 6 Zr at 3.75 Å.", "Bader_charges_e": ["Pd +0.30"], "one_electron_levels_in_the_gap_eV": {"HSE06": ["1.14 (×2): empty, 48% on Zr, 42% on Se, 10% on Pd"], "r²SCAN+rVV10 with spin–orbit coupling": ["0.57 (×4): empty"]}, "nearest_atoms": ["Pd 0.00 0.00 -0.01", "Se 1.78 -1.02 1.50", "Se 0.00 2.05 1.50", "Se -1.78 -1.03 1.51", "Se 0.00 -2.06 -1.52", "Se 1.78 1.02 -1.53", "Se -1.78 1.03 -1.53", "Zr -1.88 3.25 -0.01", "Zr 1.88 3.25 -0.01", "Zr -1.88 -3.25 0.00", "Zr -3.75 0.00 -0.01", "Zr 3.75 0.00 -0.01", "Zr 1.88 -3.26 0.00"], "next_states_found": [{"higher_by_eV": {"HSE06": 1.47}, "net_spin_μB": 0, "structure": "One Pd lies 0.19 Å along the normal and 0.66 Å sideways from a site of Zr, with 5 Se at 2.48, 2.51, 2.55 and 2.66 (×2) Å and 3 Zr at 3.02, 3.23 and 3.67 Å. From it, that site's other neighbours are 1 Se at 3.70 Å. Of the host's atoms, these have drawn together: Se–Se from 3.79 to 2.39 Å. Of the host's atoms, these have drawn apart: Se–Zr from 2.69 to 3.64 Å and Se–Zr from 2.69 to 4.04 Å. The sheet bends by 0.4 Å across the cell."}]}, {"charge": -1, "method": "HSE06", "net_spin_μB": 1, "structure": "One Pd lies on a site of Zr, with 6 Se at 2.56 (×4) and 2.79 (×2) Å and 6 Zr at 3.67 (×2) and 3.71 (×4) Å.", "largest_moments_μB": ["Pd 0.39", "Se 0.18", "Se 0.17"], "Bader_charges_e": ["Pd +0.30"], "one_electron_levels_in_the_gap_eV": {"HSE06": ["0.16: up, filled, 65% on Se, 21% on Pd, 14% on Zr"], "r²SCAN+rVV10 with spin–orbit coupling": ["0.19: filled", "0.66: empty"]}, "charge_correction_eV": 0.41, "nearest_atoms": ["Pd 0.00 0.00 0.00", "Se 0.05 -2.08 -1.48", "Se 1.83 0.99 -1.49", "Se -0.04 2.08 1.50", "Se -1.82 -1.00 1.50", "Se -1.91 1.10 -1.71", "Se 1.92 -1.11 1.71", "Zr 1.84 3.18 0.00", "Zr -1.83 -3.18 0.01", "Zr -1.88 3.20 -0.14", "Zr -3.71 0.03 -0.14", "Zr 1.89 -3.21 0.15", "Zr 3.72 -0.04 0.15"]}, {"charge": -2, "method": "HSE06", "net_spin_μB": 0, "structure": "One Pd lies on a site of Zr, with 4 Se at 2.53 Å and 6 Zr at 3.57 (×2), 3.70 (×2) and 3.75 (×2) Å. From it, that site's other neighbours are 2 Se at 3.23 and 3.27 Å. The sheet bends by 0.3 Å across the cell.", "Bader_charges_e": ["Pd +0.18"], "one_electron_levels_in_the_gap_eV": {"HSE06": ["0.11: filled, 59% on Se, 30% on Pd, 11% on Zr"], "r²SCAN+rVV10 with spin–orbit coupling": ["0.22 (×2): filled"]}, "charge_correction_eV": 1.67, "nearest_atoms": ["Pd 0.00 0.00 -0.01", "Se 1.91 0.90 -1.41", "Se 0.18 -2.10 -1.41", "Se -0.14 2.09 1.41", "Se -1.87 -0.92 1.41", "Se -2.17 1.25 -2.05", "Se 2.21 -1.27 2.04", "Zr -1.76 -3.11 0.00", "Zr 1.81 3.08 0.00", "Zr -1.89 3.16 -0.36", "Zr -3.68 0.06 -0.36", "Zr 1.94 -3.19 0.36", "Zr 3.73 -0.09 0.36"], "next_states_found": [{"higher_by_eV": {"HSE06": 0.2}, "net_spin_μB": 2, "structure": "One Pd lies on a site of Zr, with 6 Se at 2.72 Å and 6 Zr at 3.66 (×4) and 3.67 (×2) Å."}]}], "lowest_neutral_shapes_of_the_search": [{"method": "r²SCAN+rVV10, roughly, in the small cell", "above_the_lowest_eV": 0.0, "net_spin_μB": 0, "structure": "One Pd lies on a site of Zr, with 6 Se at 2.57 Å and 4 Zr at 3.75 (×2) and 3.77 (×2) Å."}, {"method": "r²SCAN+rVV10, roughly, in the small cell", "above_the_lowest_eV": 1.29, "net_spin_μB": 0, "structure": "One Pd lies 0.10 Å sideways from a site of Zr, with 5 Se at 2.53 (×3), 2.56 and 2.94 Å and 4 Zr at 3.52, 3.59, 3.68 and 3.77 Å. From it, that site's other neighbours are 1 Se at 3.55 Å. Of the host's atoms, these have drawn together: Se–Se from 3.79 to 2.45 Å. Of the host's atoms, these have drawn apart: Se–Zr from 2.69 to 3.58 Å."}, {"method": "r²SCAN+rVV10, roughly, in the small cell", "above_the_lowest_eV": 1.7, "net_spin_μB": 0, "structure": "One Pd lies 0.28 Å along the normal and 0.73 Å sideways from a site of Zr, with 5 Se at 2.48 (×2), 2.52, 2.54 and 2.70 Å and 3 Zr at 3.06, 3.21 and 3.67 Å. From it, that site's other neighbours are 1 Se at 3.75 Å. Of the host's atoms, these have drawn together: Se–Se from 3.82 to 2.43 Å. The sheet bends by 0.3 Å across the cell."}], "run_times": ["r²SCAN+rVV10 single point in our DFT code (36 atoms): 15 s on 4 vCPUs (AMD EPYC).", "r²SCAN+rVV10 rough relaxations of the search, up to eight in turn, in our DFT code, 18 runs (36 atoms): 27 to 991 s each on 4 vCPUs (AMD EPYC 9755).", "relaxations with a learned potential, and not DFT (36 atoms): 6 s on one shared H100.", "r²SCAN+rVV10 single point in our DFT code, 6 runs (108 atoms): 42 to 225 s each on 16 vCPUs (AMD EPYC, AMD EPYC 9755).", "r²SCAN+rVV10 relaxation in our DFT code, 12 runs (108 atoms): 161 to 635 s each on 16 vCPUs (AMD EPYC 9755, Intel Xeon 6975P-C).", "HSE06 single point in our DFT code (108 atoms): 16 s on one H200.", "HSE06 relaxation in our DFT code, 15 runs (108 atoms): 15 to 28 s each on one H100.", "HSE06 search for a lower electronic state in our DFT code, 5 runs (108 atoms): 37 to 57 s each on one H100.", "r²SCAN+rVV10 search for a lower electronic state in our DFT code, 6 runs (108 atoms): 393 to 603 s each on 16 vCPUs (AMD EPYC 9755).", "screened hybrid single point in our DFT code (108 atoms): 32 s on one H200.", "screened hybrid single point with a search for a lower electronic state in our DFT code, 4 runs (108 atoms): 54 to 130 s each on one H100.", "rev-vdW-DF2 single point in our DFT code (108 atoms): 57 s on 16 vCPUs (AMD EPYC).", "rev-vdW-DF2 relaxation with a search for a lower electronic state in our DFT code, 4 runs (108 atoms): 190 to 415 s each on 16 vCPUs (AMD EPYC 9755).", "r²SCAN+rVV10 spin–orbit single point in our DFT code (108 atoms): 15 s on one H200.", "r²SCAN+rVV10 spin–orbit single point with a search for a lower electronic state in our DFT code, 4 runs (108 atoms): 23 to 37 s each on one H100."]}